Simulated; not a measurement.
{"formula": "Mg3Pt", "space_group": "P6_3/mmc", "property": "electron–phonon coupling and superconductivity", "method": {"name": "An attempt at harmonic phonons and their coupling to the electrons by linear response in PBEsol, with spin–orbit coupling", "program": "dft", "known_error": "In our tests on 11 heavy superconductors it gave 0.4 to 3.4 times the measured transition temperatures, and typically 0.8 times."}, "notes": ["The second relaxation has no spin–orbit coupling.", "It's in PBEsol since the DFT code's linear response in r²SCAN doesn't take spin–orbit coupling.", "The remaining notes are on the crystal's structure and ground state.", "A real form can lie above another if it is made at high pressure or temperature. DFT can also misrank two forms, as r²SCAN puts rutile above anatase, and hcp Co above bcc."], "caution": "The crystal's structure or ground state is in some doubt; see the notes after the results.", "values": {"electron_phonon_coupling_lambda": null, "superconducting_temperature_K": null}, "structure": {"cell": {"a": 4.594, "c": 8.281}, "sites": [["Mg", "2b", 0, 0, 0.25], ["Mg", "4f", "1/3", "2/3", 0.5771], ["Pt", "2c", "1/3", "2/3", 0.25]], "relaxed_in": "r²SCAN", "starting_structure": "a calculated one from the Materials Project"}, "ground_state": {"method": "r²SCAN", "program": "dft", "energy_above_hull_meV_per_atom": 17, "magnetic_order": "none"}, "notes_on_the_results": {"notes": ["No value is given. In PBEsol it has an imaginary harmonic phonon, of 3.8i meV at q = (0.33, 0, 0) in the reciprocal axes of the cell that is given. The crystal may distort, or be held by its atoms' own motion, or the functional may be wrong. A mode this small can also come from too few k-points. In that phonon, Mg has 96% of the atoms' mean square displacement. That displacement is 61% along c and 39% in the plane of a and b. Of the mean square motion between Mg and its nearest neighbours (Pt and Mg), 2% is along the bonds and the rest across them. The run stops at the first phonon past about 2.5i meV, so any that it hadn't reached may be more strongly imaginary. For the linear response, the crystal was first relaxed again in PBEsol, where its volume is 0.6% smaller.", "The remaining notes are on the crystal's structure and ground state.", "The crystal lies 17 meV per atom above another structure of this formula, one from the Materials Project in space group P6_3cm."]}, "run_times": {"this_property": ["PBEsol single point, 2 runs (8 atoms): 5 s (75 k-points) and 11 s (726 k-points) on 4 vCPUs (AMD EPYC).", "PBEsol relaxation (8 atoms, 320 k-points, 5 steps): 12 s on 4 vCPUs (AMD EPYC).", "PBEsol+SOC DFPT electron–phonon coupling with its ground state, Boltzmann resistivity and Eliashberg equations, stopped early after an imaginary phonon (8 atoms, 144 k-points, 18-point q-mesh): 4.6 min on 60 vCPUs (AMD EPYC).", "Together these used 4.6 vCPU-hours."]}}